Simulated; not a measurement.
{"formula": "Pb3Bi2S6", "space_group": "Cmcm", "property": "relaxed structure and ground state", "method": {"name": "optB88-vdW", "program": "VASP 6.6.1", "in_general": "The crystal is relaxed with density functional theory in VASP, a plane-wave PAW code, using optB88-vdW, a nonlocal van der Waals functional, with spin. DFT starts from a learned potential's guess (PET-MAD or PET-OMat) where that lies near the starting structure, and from the starting structure too where the guess goes far. A few collinear magnetic orders are tried wherever a moment survives, and the relaxation keeps the starting symmetry unless such an order lowers it. All this is at 0 K, for perfectly ordered crystals, without zero-point energy, spin–orbit coupling or a Hubbard U. VASP gives the energies, forces and stresses, and our own optimiser moves the atoms and the cell, with the stress corrected for the finite cutoff.", "caveats": ["Spin–orbit coupling, which is left out, may narrow or close this gap. In our tests on 266 insulators with bismuth, pooled over methods from PBE and r²SCAN to hybrids and G₀W₀, it took 0.45 eV off the gap in the median, and up to 1.7.", "The real crystal has Pb and Bi mixed almost equally on two sites. This is an ordered model of it, with Bi on the one that it seems to prefer."]}, "values": {"volume_Å3_per_atom": 26.47, "density_g_per_cm3": 7.02, "formation_energy_eV_per_atom": -0.538, "band_gap_eV": 0.76, "least_direct_gap_eV": 0.76, "magnetic_order": "none"}, "structure": {"cell": {"a": 4.121, "b": 13.57, "c": 20.831}, "sites": [["Pb", "4c", 0, 0.1772, 0.25], ["Bi", "8f", 0, 0.0853, 0.634], ["Pb", "8f", 0, 0.3582, 0.5459], ["S", "4a", 0, 0, 0], ["S", "4c", 0, 0.8246, 0.25], ["S", "8f", 0, 0.2753, 0.1017], ["S", "8f", 0, 0.4513, 0.6652]], "relaxed_in": "optB88-vdW", "starting_structure": "a guess, made by exchanging Pb and Bi on two sites of an entry of the Crystallography Open Database", "before_relaxation": {"space_group": "Cmcm", "cell": {"a": 4.09, "b": 13.58, "c": 20.51}, "sites": [["Pb", "4c", 0, 0.1632, 0.25], ["Bi", "8f", 0, 0.082, 0.6428], ["Pb", "8f", 0, 0.3622, 0.5441], ["S", "4a", 0, 0, 0], ["S", "4c", 0, 0.81, 0.25], ["S", "8f", 0, 0.275, 0.087], ["S", "8f", 0, 0.457, 0.673]]}}, "notes_on_the_results": {"notes": ["Relaxed Pb₃Bi₂S₆: space group Cmcm, 22 atoms in the primitive cell, 26.47 Å³ per atom, 7.02 g/cm³", "Neighbours: Pb1 has 8 S (2 at 2.87, 4 at 3.23 and 2 at 3.36 Å, the nearest two 92° apart). Bi has 6 S at 2.71 to 3.02 Å [BiS₆ octahedron, uneven bonds, angles 85 to 95°]. Pb2 has 6 S (1 at 2.79, 4 at 2.98 and 1 at 3.27 Å) [PbS₆ octahedron, uneven bonds, angles 85 to 99°]. S1 has 4 Pb at 2.98 Å and 2 Bi at 3.02 Å. S2 has 2 Bi at 2.71 Å and 2 Pb at 2.87 Å. S3 has 2 Bi at 2.88 Å and 4 Pb (2 at 2.98, 1 at 3.27 and 1 at 3.36 Å). S4 has 3 Pb (1 at 2.79 and 2 at 3.23 Å) and 2 Bi at 2.82 Å.", "DFT ends in this structure both from the starting structure and from a learned potential's guess.", "Formation energy: −0.538 eV per atom, from fcc Pb (space group Fm-3m), rhombohedral Bi (space group R-3m) and orthorhombic S₈ (space group Fddd).", "Magnetism: no moments survive from a start with parallel spins.", "Band gap (optB88-vdW): 0.76 eV, direct, at the zone-boundary point k = (0, 1, 0). Spin–orbit coupling, which is left out, may narrow or close this gap. In our tests on 266 insulators with bismuth, pooled over methods from PBE and r²SCAN to hybrids and G₀W₀, it took 0.45 eV off the gap in the median, and up to 1.7. Here k is in the reciprocal axes of the conventional cell."]}, "run_times": {"this_calculation": ["The learned potential PET-MAD, first guess at the structure, which DFT may not use (22 atoms): 9 s on 4 vCPUs (Intel Xeon).", "VASP, optB88-vdW single point, 2 runs (22 atoms, 12 k-points, spin-polarised, light settings): 81 s to 2.5 min each on 32 vCPUs (AMD EPYC).", "The learned potential PET-OMat, finite-difference Hessian to precondition DFT's relaxation, 4 runs (22 atoms): 12 to 15 s each on 4 vCPUs (AMD EPYC), summing to 55 s.", "VASP, optB88-vdW relaxation, 4 runs (22 atoms): from 7.9 min (40 k-points, 3 steps) to 11 min (24 k-points, 6 steps) on 32 vCPUs, summing to 37 min.", "VASP, optB88-vdW single point with band energies (22 atoms, 40 k-points, bands at 75 k-points): 7.1 min on 32 vCPUs (AMD EPYC).", "Together these used 25 vCPU-hours."]}}